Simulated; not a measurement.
{"formula": "Ti3Pt5", "space_group": "Fmmm", "property": "relaxed structure and formation energy", "method": {"name": "r²SCAN", "program": "our DFT code", "known_error": "On alloys and other crystals with few anions or none in our tests, it missed measured formation enthalpies by 0.05 eV per atom and volumes by 1.5% on average. Its competing phases and elements may have used any of our builds. Put on one zero, their energies agreed within 0.13 meV per atom in nine of ten, but about one magnetic run in fifty ended in another state."}, "notes": ["A learned potential took the relaxation's first steps, and DFT finished it. No distortion of lower symmetry was looked for, except any that an order of spins or orbitals brings, so the crystal may be unstable against one.", "The values with spin–orbit coupling rest on a further run, with no atom moved and the spins started along c. All the others leave it out. In our tests on six compounds, our DFT code and VASP differed by 0.01 eV per atom on average in the coupling's effect on the formation energy.", "The hull is built from a list of measured and predicted phases of these elements, in the same method. Most of those were relaxed by a learned potential and then loosely by DFT, which in a few left the potential's cell as it was.", "In our tests the cohesive energies of 22 transition metals missed by 0.4 eV per atom on average, and a compound carries its elements' errors in proportion.", "The states at the Fermi level are averaged over about 0.1 eV.", "A label such as Ti1 counts that element's sites, in the structure's order.", "The formation energy is relative to ω-Ti (lower in r²SCAN than its usual form) and fcc Pt.", "r²SCAN can give a metal moments that are too large, or that the real one lacks, and can choose the wrong order."], "caution": "Some of these results are doubtful; see the notes after them.", "values": {"formation_energy_eV_per_atom": -0.953, "energy_above_hull_meV_per_atom": 68, "cohesive_energy_eV_per_atom": 6.26, "band_gap_eV": 0.0, "states_at_fermi_level_per_eV_per_atom": 0.45, "unenhanced_sommerfeld_coefficient_mJ_per_K2_per_mol_of_atoms": 1.06, "density_g_per_cm3": 15.21, "volume_Å3_per_atom": 15.27, "magnetic_order": "antiferromagnetic", "kind_of_order_is_decided_in_this_method": false, "net_moment_μB_per_formula_unit": 0.0, "formation_energy_with_spin_orbit_eV_per_atom": -0.937, "band_gap_with_spin_orbit_eV": 0.0, "states_at_fermi_level_with_spin_orbit_per_eV_per_atom": 0.47, "dimensions_of_bonding": 3, "is_polar": false, "nearest_neighbours_Å": {"Ti–Pt": 2.66}, "neighbours": {"Ti1": "10 Pt (2 at 2.78 and 8 at 2.79 Å) and 2 Ti at 2.97 Å [cuboctahedron]", "Ti2": "9 Pt (1 at 2.66, 4 at 2.69 and 4 at 2.85 Å) and 3 Ti (2 at 2.79 and 1 at 2.97 Å) [cuboctahedron]", "Pt1": "4 Ti (2 at 2.66 and 2 at 2.78 Å) and 8 Pt at 2.79 Å [cuboctahedron]", "Pt2": "6 Ti (2 at 2.69, 2 at 2.79 and 2 at 2.85 Å) and 6 Pt at 2.76 to 2.87 Å [cuboctahedron]"}, "lowest_mixture_of_other_formulas": [{"formula": "Ti2Pt3", "space_group": "Cmcm", "share_of_atoms": 0.833, "formation_energy_eV_per_atom": -1.004, "structure_is_by_analogy": true}, {"formula": "TiPt3", "space_group": "P6_3/mmc", "share_of_atoms": 0.167, "formation_energy_eV_per_atom": -0.919, "structure_is_from": "the Materials Project"}], "energy_above_that_mixture_meV_per_atom": 36}, "measured": ["Measured on Ti3Pt5 (Ibam): volume 15.21 Å³/atom (diffraction)."], "structure": {"cell": {"a": 5.556, "b": 7.81, "c": 11.26}, "sites": [["Ti", "4a", 0, 0, 0], ["Ti", "8i", 0, 0, 0.2637], ["Pt", "4b", 0, 0, 0.5], ["Pt", "16j", 0.25, 0.25, 0.1273]], "relaxed_in": "r²SCAN", "before_relaxation": {"source": "a calculated one from the Alexandria database", "space_group": "Fmmm", "cell": {"a": 5.565, "b": 7.854, "c": 11.361}, "sites": [["Ti", "4a", 0, 0, 0], ["Ti", "8i", 0, 0, 0.2625], ["Pt", "4b", 0, 0, 0.5], ["Pt", "16j", 0.25, 0.25, 0.1275]]}}, "notes_on_the_results": {"notes": ["The crystal lies 68 meV per atom above another structure of this formula, a measured one (COD 1522192) in space group Ibam. That structure has a formation energy of −1.021 eV per atom and 15.4 Å³ per atom, and is listed with 16 atoms in its primitive cell. On its own mesh of k-points, that structure's gap is zero in r²SCAN.", "The magnetic order is undecided, since the lowest states are too close to rank with confidence."]}, "run_times": {"relaxation_and_ground_state": ["The learned potential PET-MAD, first guess at the structure, which DFT may not use (8 atoms): 13 s on 4 vCPUs (AMD EPYC).", "Our DFT code, r²SCAN single point, 6 runs (8 atoms): from 7 s (64 k-points, spin-polarised) to 49 s (320 k-points, spin-polarised, light settings) on 4 vCPUs, summing to 2.7 min.", "Our DFT code, r²SCAN single point, 14 runs (spin-polarised): from 16 s (16 atoms, 160 k-points, light settings) to 2.5 min (16 atoms, 540 k-points) on 16 vCPUs (Intel Xeon), summing to 13 min.", "Our DFT code, r²SCAN relaxation, 6 runs (spin-polarised): from 22 s (8 atoms, 360 k-points, 5 steps) to 2.6 min (32 atoms, 256 k-points, 5 steps) on 16 vCPUs, summing to 7.8 min.", "Our DFT code, r²SCAN single point (16 atoms, 180 k-points, spin-polarised, light settings): 37 s on 16 vCPUs (Intel Xeon).", "Our DFT code, r²SCAN single point with band energies (16 atoms, 540 k-points, bands at 188 k-points, spin-polarised): 91 s on 16 vCPUs (Intel Xeon).", "Our DFT code, r²SCAN single point with density of states (16 atoms, 108 k-points, 864-point k-mesh for the density of states, spin-polarised): 28 s on 16 vCPUs (Intel Xeon).", "Our DFT code, r²SCAN+SOC single point with density of states (16 atoms, 108 k-points, 864-point k-mesh for the density of states): 1.9 min on 16 vCPUs (Intel Xeon).", "Together these used 7.0 vCPU-hours."]}}